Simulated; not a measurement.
{"formula": "CdS", "space_group": "P6_3mc", "property": "the optical frequencies, with the atoms that move in each", "method": {"name": "lattice dynamics at Γ, starting from the crystal as relaxed in BLYP", "program": "our DFT code", "run_in": "BLYP", "as_run": ["Our DFT code calculated the vibrations at Γ by perturbation theory in BLYP, for the relaxed crystal."], "in_general": "The harmonic frequencies at the zone centre of the primitive cell are calculated in the ground state's own method and magnetic order, for a metal or an insulator. They leave out the longitudinal shift, anharmonicity and the rest of the zone, so they can't show that a crystal is stable. Against 15 or more crystals' measurements, r²SCAN's and HSE06's highest frequency was typically 2 or 3% off, more if soft. Our DFT code gives the force constants, or VASP the forces on displaced atoms, from which our own scripts take them. The scripts impose the crystal's symmetry and the acoustic sum rule, and find the modes."}, "notes": ["Our DFT code calculated the vibrations at Γ by perturbation theory in BLYP, for the relaxed crystal."], "values": {"lowest_optical_vibration_at_Γ_in_cm⁻¹": 45, "highest_vibration_at_Γ_without_the_longitudinal_shift_in_cm⁻¹": 266}, "structure": {"cell": {"a": 4.272, "c": 6.968}, "sites": [["Cd", "2b", "1/3", "2/3", 0], ["S", "2b", "1/3", "2/3", 0.376]], "relaxed_in": "BLYP", "starting_structure": "a measured one from the Crystallography Open Database"}, "notes_on_the_results": {"notes": ["Optical vibrations at Γ in cm⁻¹, each with the element that has the largest share of its kinetic energy: 45 (×2, 85% Cd), 126 (98% Cd), 197 (78% S), 204 (×2, 78% S), 215 (×2, 85% S), 266 (98% S). In a polar crystal these are the transverse frequencies.", "Each element's frequency in cm⁻¹, if one of its atoms moved in every primitive cell, all in step, with the other atoms held, as a root mean square over sites and directions: Cd 101 and S 202. The root mean square of all the frequencies at Γ, with the three acoustic ones as zero, is 160 cm⁻¹."]}, "run_times": {"this_calculation": ["Our DFT code, BLYP DFPT Γ-point phonons with their ground state (4 atoms, 320 k-points): 20 s on 4 vCPUs (Intel Xeon).", "Our DFT code, BLYP DFPT Γ-point phonons with their ground state (4 atoms, 1,008 k-points): 21 s on 16 vCPUs (Intel Xeon).", "Together these used 6.9 vCPU-minutes."]}}